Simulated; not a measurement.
{"formula": "C15H13Cl2N3O5", "space_group": "Cc", "property": "effective masses", "method": {"name": "r²SCAN+rVV10 without spin–orbit coupling or phonons, as the bare bands' conductivity masses, averaged over each edge's carriers at 300 K", "program": "The DFT code and BoltzTraP2 26.3.1"}, "notes": ["A carrier's mass is the harmonic mean over directions.", "The distance to the next band is the least at one k-point, among the states within 0.1 eV of the edge.", "A density-of-states mass gives the effective density of states at 300 K, and can lie under the conductivity mass where a band isn't parabolic.", "Values are capped at 50 mₑ. A heavier mass is only rough, and the interpolation's noise can make it far too light.", "The remaining notes are on the crystal's structure and ground state.", "In a crystal of molecules, the gap in r²SCAN+rVV10 was typically 35 to 45% narrower than by G₀W₀ in our tests."], "caution": "Some of these results are doubtful; see the notes after them.", "values": {"electron_mass_mₑ": "over 50", "electron_masses_by_direction_mₑ": {"at 22° from [101]": "over 50", "at 5° from [10−1]": "over 50", "along b": "over 50"}, "electron_density_of_states_mass_mₑ": 25, "effective_density_of_conduction_states_at_300_K_per_cm3": 3.1e+21, "conduction_bottom_at": "Γ", "distance_to_the_next_conduction_band_eV": 0.0, "hole_mass_mₑ": 19, "hole_masses_by_direction_mₑ": {"at 3° from the normal to the ab plane": 9.3, "along b": 26, "at 3° from a": "over 50"}, "hole_density_of_states_mass_mₑ": 9.9, "effective_density_of_valence_states_at_300_K_per_cm3": 7.8e+20, "valence_top_at": "Γ", "distance_to_the_next_valence_band_eV": 0.0}, "structure": {"cell": {"a": 9.93, "b": 20.905, "c": 7.343, "beta": 91.22}, "sites": [["C", "4a", 0, 0.0125, 0], ["C", "4a", 0.0208, 0.1884, 0.7683], ["C", "4a", 0.0708, 0.4299, 0.7703], ["C", "4a", 0.1792, 0.3561, 0.5647], ["C", "4a", 0.26, 0.1614, 0.3999], ["C", "4a", 0.2689, 0.1071, 0.5081], ["C", "4a", 0.2814, 0.4609, 0.6286], ["C", "4a", 0.2855, 0.2805, 0.3443], ["C", "4a", 0.2897, 0.3414, 0.4514], ["C", "4a", 0.3059, 0.2211, 0.4597], ["C", "4a", 0.3292, 0.1126, 0.6794], ["C", "4a", 0.3688, 0.2237, 0.6311], ["C", "4a", 0.3819, 0.1702, 0.7418], ["C", "4a", 0.391, 0.2835, 0.1965], ["C", "4a", 0.3931, 0.3841, 0.4406], ["H", "4a", 0.0161, 0.007, 0.855], ["H", "4a", 0.0611, 0.2198, 0.8752], ["H", "4a", 0.0635, 0.3921, 0.8714], ["H", "4a", 0.0929, 0.0294, 0.0657], ["H", "4a", 0.0946, 0.1832, 0.6628], ["H", "4a", 0.0912, 0.4756, 0.8348], ["H", "4a", 0.1864, 0.2764, 0.2774], ["H", "4a", 0.2284, 0.0621, 0.4598], ["H", "4a", 0.4064, 0.2695, 0.6801], ["H", "4a", 0.4128, 0.2362, 0.1419], ["H", "4a", 0.432, 0.1729, 0.8741], ["H", "4a", 0.4688, 0.4673, 0.0577], ["H", "4a", 0.477, 0.0679, 0.1909], ["O", "4a", 0.0032, 0.1248, 0.8427], ["O", "4a", 0.0828, 0.3198, 0.5872], ["O", "4a", 0.2211, 0.3112, 0.9832], ["O", "4a", 0.2749, 0.4855, 0.1938], ["O", "4a", 0.4166, 0.3544, 0.949], ["N", "4a", 0.1823, 0.4154, 0.651], ["N", "4a", 0.3378, 0.3205, 0.0306], ["N", "4a", 0.3918, 0.4415, 0.5286], ["Cl", "4a", 0.1869, 0.153, 0.1842], ["Cl", "4a", 0.3368, 0.0459, 0.8193]], "relaxed_in": "r²SCAN+rVV10", "starting_structure": "a measured one from the Crystallography Open Database"}, "ground_state": {"method": "r²SCAN+rVV10", "program": "dft", "energy_above_hull_meV_per_atom": 345, "magnetic_order": "none"}, "notes_on_the_results": {"notes": ["Electrons, whose edge lies at Γ: 340 mₑ at 22° from [101], 360 at 5° from [10−1] and 650 along b, with a harmonic mean of 420. Their density-of-states mass, with all bands and valleys, is 25.0 mₑ. At the edge's own wavevector, the next band lies 0.03 eV higher. Among the states within 0.1 eV of the edge, that vertical distance falls to zero.", "Holes, whose edge lies at Γ: 9.33 mₑ at 3° from the normal to the ab plane, 26.1 along b and 110 at 3° from a, with a harmonic mean of 19.4. Their density-of-states mass, with all bands and valleys, is 9.91 mₑ. At the edge's own wavevector, the next band lies 0.15 eV lower. Among the states within 0.1 eV of the edge, that vertical distance falls to zero.", "A check of the slopes at some points suggests that the interpolation makes the electrons about 10% too heavy."], "on_the_method": {"known_error": "We have no test on crystals of molecules or on bands as narrow as its electrons' and holes', whose masses depend strongly on the functional, and whose real carriers often hop as small polarons."}}, "run_times": {"this_property": ["r²SCAN+rVV10 single point with band energies, 5 runs (76 atoms, 16 k-points): from 20 s (bands at 5 k-points) to 9.6 min (bands at 320 k-points) on 16 vCPUs (Intel Xeon), summing to 20 min.", "BoltzTraP2, band interpolation and Boltzmann transport (76 atoms, 4 bands, 106 irreducible k-points): 2 s on 4 vCPUs (Intel Xeon).", "Together these used 5.3 vCPU-hours."]}}